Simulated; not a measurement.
{"formula": "GdBrCl2", "space_group": "C2/m", "property": "band gap", "method": {"name": "HSE06, without phonons or spin–orbit coupling", "program": "dft", "known_error": "In our tests on ten ionic halides to which it gave 4 to 6 eV, HSE06 was 1.1 to 2.6 eV narrower than the measured band gap."}, "notes": ["HSE06 with spin–orbit coupling isn't set up here for magnets.", "Coordinates of k are in the reciprocal axes of the conventional cell.", "The remaining notes are on the crystal's structure and ground state.", "r²SCAN+rVV10 can choose the wrong magnetic order, or give one to a crystal that really has none."], "caution": "The crystal's structure or ground state is in some doubt; see the notes after the results.", "structure": {"cell": {"a": 6.923, "b": 12.408, "c": 6.402, "beta": 109.93}, "sites": [["Gd", "4g", 0, 0.1672, 0], ["Br", "4i", 0.2332, 0, 0.2689], ["Cl", "8j", 0.244, 0.1829, 0.7554]], "relaxed_in": "r²SCAN+rVV10", "starting_structure": "a calculated one from the Open Quantum Materials Database"}, "values": {"band_gap_eV": 5.29, "gap_type": "indirect", "valence_top_at": "Γ", "conduction_bottom_at": "zone-boundary point k = (0, 1, 0)", "least_direct_gap_eV": 5.54, "least_direct_gap_at": "zone-boundary point k = (0, 1, 0)", "band_gap_with_spin_orbit_eV": null}, "ground_state": {"method": "r²SCAN+rVV10", "program": "dft", "energy_above_hull_meV_per_atom": 52, "band_gap_eV": 3.79, "magnetic_order": "antiferromagnetic"}, "notes_on_the_results": {"notes": ["The remaining notes are on the crystal's structure and ground state.", "Another structure of this formula, one built by analogy with a form of PrBrCl₂, in space group Pm, lies 41 meV per atom below the crystal."]}, "run_times": {"this_property": ["HSE06 single point with band energies (8 atoms, 3×3×3 k-mesh, bands at 6 k-points, spin-polarised): 34 s on 16 vCPUs (Intel Xeon)."]}}